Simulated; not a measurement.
{"formula": "ZnCr2O4", "space_group": "Fd-3m", "property": "the electronic and static permittivities, Born charges and optical vibrations at Γ", "method": {"name": "the dielectric response, starting from the crystal as relaxed in revPBE+D3", "program": "our DFT code", "run_in": "revPBE+D3", "as_run": ["Our DFT code calculated the response to a field and the vibrations at Γ by perturbation theory in revPBE+D3, for the relaxed crystal, in its magnetic order and averaged over that order's domains."], "by_quantity": ["birefringence: revPBE+D3, of the electrons alone, at long wavelengths; in size", "refractive index: revPBE+D3, of the electrons alone, at long wavelengths"], "in_general": "Perturbation theory gives the electronic permittivity and, except in most magnets, the Born charges. Where it can't take the ground state's functional, another stands in. Harmonic vibrations give the ions' part. Against measurements, r²SCAN's electronic permittivity was typically 5% off (HSE06's 2%), at worst 31% high or 66% low, and the top frequency 3%. Across 120 crystals, r²SCAN's static permittivity was typically 4% off below 20, and 21% above. Our DFT code gives the electrons' response and force constants. A repeat uses VASP. Our own scripts take slopes where runs give only forces or Berry phases, impose symmetry and sum rules, find the modes, and apply Gonze and Lee's formulas."}, "notes": ["Our DFT code calculated the response to a field and the vibrations at Γ by perturbation theory in revPBE+D3, for the relaxed crystal, in its magnetic order and averaged over that order's domains."], "structure": {"origin_choice": 2, "cell": {"a": 8.34}, "sites": [["Zn", "8a", 0.125, 0.125, 0.125], ["Cr", "16d", 0.5, 0.5, 0.5], ["O", "32e", 0.2611, 0.2611, 0.2611]], "relaxed_in": "revPBE+D3", "starting_structure": "a measured one from the Crystallography Open Database"}, "values": {"electronic_permittivity": 5.95, "static_permittivity": 11.1, "refractive_index": 2.438, "birefringence": 0, "lowest_optical_vibration_at_Γ_in_cm⁻¹": 166, "highest_vibration_at_Γ_without_the_longitudinal_shift_in_cm⁻¹": 665, "highest_vibration_at_Γ_with_the_longitudinal_shift_in_cm⁻¹": 665}, "notes_on_the_results": {"notes": ["Electronic permittivity ε∞, with the ions held: 5.95. Well below the gap and above the vibrations, the mean gives a refractive index of 2.438.", "Born charges in e, as means over directions: Zn +2.34, Cr +2.95 (principal values +2.30, +2.30 and +4.27), O −2.06.", "Static permittivity, with the ions free and the cell held: 11.1. Of the 5.19 that the ions add to the mean, 3.54 comes from the vibration at 470 cm⁻¹ (kinetic energy 66% O and 34% Cr), 0.73 from that at 166 cm⁻¹ (51% Zn, 33% Cr and 16% O) and 0.50 from that at 594 cm⁻¹ (79% O and 20% Cr). The polar vibrations' mean frequency, weighted by what each adds and taken over inverse squares, is 330 cm⁻¹.", "Optical vibrations at Γ, without the longitudinal shift, in cm⁻¹: 166* (×3), 178 (×3), 198 (×3), 281 (×2), 339* (×3), 402, 416 (×3), 433 (×2), 441 (×3), 468 (×2), 470* (×3), 491 (×3), 582 (×3), 594* (×3), 640, 665. Those marked * are infrared-active. The lowest one's kinetic energy is 51% Zn, 33% Cr and 16% O, and the highest one's 100% O. With the field that a long polar wave brings, the polar vibrations reach 661 cm⁻¹ at most, so the highest frequency is still the 665 of one that isn't polar."]}, "run_times": {"this_calculation": ["Our DFT code, revPBE+D3 DFPT Γ-point phonons, permittivity and Born charges with their ground state (28 atoms, 64 k-points, 64-point k-mesh for the field's response in a reduced basis, spin-polarised): 16 min on 16 vCPUs (Intel Xeon)."]}}